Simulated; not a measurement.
{"formula": "In2AlSb3", "space_group": "I-4m2", "property": "point defect", "of": {"defect": "Mg on Al's site"}, "method": {"name": "DD-RSH-CAM supercell at one k-point, with the atoms held where r²SCAN+rVV10 left them after a search in PBEsol, and corrected for its size", "program": "VASP 6.6.1, with our DFT code for the band gap and the permittivities, and pydefect 0.10.1 for the correction", "known_error": "Four deep acceptors' levels were 0.4 to 1.2 eV deeper than measured."}, "notes": ["Charges from +1 to −1 were calculated, in a supercell of 54 atoms whose images lie 13.6 Å apart. There, at one mean-value k-point, away from Γ, VASP relaxed six defect structures with PBEsol, and then, with r²SCAN+rVV10, the best at each charge that the defect held. A relaxation stops, often at its first step in the second functional, once it is predicted to gain under 4 meV more in the first or 8 meV in the second, and that gain is counted. One that runs out of steps may have up to 50 meV left. The size correction (after Kumagai and Oba) uses a static permittivity of 14.4 to 14.7 by axis.", "Only the nearest neighbours are listed, so longer bonds may be left out.", "A shallow level's depth isn't the hybrid's own, since the model takes its mass and permittivity from the study in r²SCAN.", "The remaining notes are on the crystal's structure and ground state.", "Without spin–orbit coupling, a narrow gap in r²SCAN+rVV10 of a compound of Sb, Te, Hg or Tl can be too wide as well as too narrow.", "With spin–orbit coupling a gap in r²SCAN+rVV10 is usually too narrow, so it needn't be nearer the real one than the gap without."], "caution": "Some of these results are doubtful; see the notes after them.", "structure": {"cell": {"a": 4.519, "c": 19.214}, "sites": [["In", "4e", 0, 0, 0.3365], ["Al", "2a", 0, 0, 0], ["Sb", "2c", 0, 0.5, 0.25], ["Sb", "4f", 0, 0.5, 0.5762]], "relaxed_in": "r²SCAN+rVV10", "starting_structure": "a calculated one, made by putting other elements into a structure from the Materials Project or the Crystallography Open Database and relaxing it with the learned potential PET-OMat"}, "values": {"host_band_gap_eV": 1.03, "stable_charges": [0, -1], "transition_levels": [{"charges": "0/-1", "above_valence_band_eV": 0.02, "below_conduction_band_eV": 1.0, "kind": "shallow acceptor"}]}, "ground_state": {"method": "r²SCAN+rVV10", "program": "our DFT code", "energy_above_hull_meV_per_atom": 8, "magnetic_order": "none"}, "notes_on_the_results": {"notes": ["VASP then ran DD-RSH-CAM on two of the defect's structures and on the perfect cell, with the atoms held. Those are the states that were stable in r²SCAN or might become so, and the hybrid hasn't tested any other charge. The valence-band top is the perfect cell's highest level, moved by r²SCAN's step from its k-point to the true top, and the gap of 1.0 eV is DD-RSH-CAM's by our DFT code. These values leave out spin–orbit coupling, which narrows the ground state's gap by 0.21 eV. DD-RSH-CAM's share of exact exchange falls from 100% at short range to 8% at long range, which is the inverse of the crystal's electronic permittivity, and is half way between at 0.4 Å.", "As the Fermi level rises through the gap, the defect's charge goes from 0 to −1. (0/−1) is shallow: no deeper state of its hole was found, and a hydrogen-like model with a calculated band mass of 0.37 free-electron masses binds it by roughly 0.023 eV. No positive state was found to be stable in the gap.", "Counting from the valence-band top, the study from r²SCAN+rVV10's energies, in HSE06's gap of 0.9 eV, has (0/−1) shallow, about 0.023 eV from the valence-band top by a hydrogen-like model.", "At a charge of −1, it has 4 Sb at 2.76 Å, where Al had 4 Sb at 2.69 Å.", "In DD-RSH-CAM some of the charge is in a band at a charge of 0, so that state is left out.", "These further numbers aren't settled. A state at a charge of 0 isn't counted, since some of the charge is in a band. If it is counted, then by DD-RSH-CAM's own states, at 0 and −1, (0/−1) lies 0.14 eV above the valence-band top. The energy of so spread a hole depends on the cell. At its one k-point, the perfect crystal's highest filled level lies 0.16 eV below the valence-band top, and the hole gains up to 0.12 eV by exchange with itself."]}, "run_times": {"this_property": ["Our DFT code, r²SCAN DFPT permittivity and Born charges with their ground state (6 atoms, 243 k-points, further k-points of its own for the field's response): 36 s on 16 vCPUs (AMD EPYC).", "Our DFT code, RPA@r²SCAN dielectric matrix at one q-point with its ground state (6 atoms, 9 k-points, 818 empty bands, 150 eV screening cutoff): 41 s on 16 vCPUs (AMD EPYC).", "Our DFT code, DD-RSH-CAM single point (6 atoms, 72 k-points): 29 s on 16 vCPUs (AMD EPYC).", "Our DFT code, r²SCAN single point, 2 runs (6 atoms): 7 s (75 k-points) and 12 s (243 k-points) on 4 vCPUs (AMD EPYC).", "Our DFT code, r²SCAN single point with band energies, 3 runs (6 atoms, 147 k-points): from 7 s (bands at 4 k-points) to 18 s (bands at 65 k-points) on 4 vCPUs (AMD EPYC), summing to 33 s.", "Our DFT code, HSE06 single point (6 atoms, 72 k-points): 26 s on 16 vCPUs (AMD EPYC).", "Our DFT code, r²SCAN DFPT Γ-point phonons, permittivity and Born charges with their ground state (6 atoms, 243 k-points, further k-points of its own for the field's response): 49 s on 16 vCPUs (AMD EPYC).", "pydefect, finite-size charge corrections, 6 runs: 2 to 3 s each on 4 vCPUs, summing to 14 s.", "Its runs, timed or not, include those on the perfect crystal, and the semilocal search for the defect's structures."]}}